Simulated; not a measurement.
{"material": "Pd(111) on Y₂SiO₅(001) (X2 oxyorthosilicate structure)", "family": "metal films on oxides and halides", "design": {"metal": "Pd(111)", "substrate": "Y2SiO5(001)"}, "interface": "Pd(111) on Y₂SiO₅(001) (X2 oxyorthosilicate structure)", "metal_structure": "fcc", "model": "A clean film on a clean face, at 0 K. It is strained to a common cell with at least six of its atoms to a layer, and never to a smaller one or a multiple of that, even where the two lattices match, so it usually meets the face at many different sites. The work of adhesion is the work to part them, or twice the metal's surface energy if that is less. The contact angle follows from it by the Young–Dupré equation.", "method": "r²SCAN+rVV10 with PAW at 450 eV, in the DFT code. The learned potential PET-MAD searched for the face's reconstruction and the film's placing, and DFT relaxed the lowest that it found, with the ceramic's lower half held and the film's outer layers rigid. There is no dipole correction. Each material's crystal and surface energy, and an insulator's band edges, were calculated once beforehand, and aren't among this design's timed runs.", "check_against_measurements": {"summary": "The work of adhesion was compared with published wetting, mostly read at second hand (Harding 1970, Ogino 1973, Li 1992, Gladkikh 2015, and others). Nearly all is of liquid drops, whose works were divided by 0.78, the median ratio of the liquids' measured tensions to the calculated surface energies. On 46 pairs, changes were 0.73 J/m² off, against 0.84 for predicting none, but changes of substrate alone were no better than predicting none, and Fe, Co and Ni on silica came out about 1 J/m² too low. So the least change is supported only for a change of metal. A single contact angle, fitted to all pairs, does better, at 0.60. Pairs that reacted in the laboratory were left out, though some are allowed here, such as Ti on MgO. The angle was not scored, and the height and the barrier are unchecked. Three pairs that were found later, on Y₂O₃ and BaTiO₃, were missed by 0.4 to 0.6 J/m², and leave those figures nearly as they are. Only 16 of the listed crystals were compared, so the rest are unchecked, as are films of Sb, Bi and compounds.", "properties": {"work of adhesion": {"bar": "missed, with an error in a change of 0.73 J/m² where at most 0.45 was allowed, and 73% of signs right where 80% were needed", "least_change_taken_as_resolved": "0.8 J/m²"}}, "failed": {"a work of adhesion's change between two substrates": "an error in a change of 0.68 J/m², against a bar of 0.45 and 0.60 for predicting no change"}}, "work_of_adhesion_J_per_m2": 1.15, "work_to_part_J_per_m2": 1.15, "work_to_part_before_sides_relax_J_per_m2": 1.4, "work_to_part_by_PET_MAD_J_per_m2": 0.82, "given_back_as_sides_relax_J_per_m2": {"film": 0.1, "ceramic": 0.14}, "contact_angle_degrees": 113, "metal_surface_energy_J_per_m2": 1.89, "ceramic_surface_energy_mean_of_both_faces_J_per_m2": 1.57, "first_layer_above_highest_ceramic_atom_angstrom": 2.16, "first_layer_to_nearest_ceramic_atom": {"Pd–Y": {"least_angstrom": 2.62, "mean_angstrom": 3.38, "film_atoms": 15, "film_atoms_near_the_least": 3, "near_means_within_angstrom": 0.35}, "Pd–O": {"least_angstrom": 2.12, "mean_angstrom": 2.92, "film_atoms": 15, "film_atoms_near_the_least": 4, "near_means_within_angstrom": 0.35}, "Pd–Si": {"least_angstrom": 3.31, "mean_angstrom": 4.24, "film_atoms": 15, "film_atoms_near_the_least": 4, "near_means_within_angstrom": 0.35}}, "in_the_top_angstrom_of_a_cell_of_the_bare_face": "4 O and 1 Y", "area_angstrom2": 96.4, "film_principal_strains": [0.041, -0.0587], "angle_as_laid_between_film_shortest_in_plane_bond_and_face_shortest_repeat_degrees": 0.0, "k_mesh": [3, 2, 1], "electron_barrier_with_HSE06_edges_eV": 3.97, "ceramic_HSE06_gap_on_its_mesh_eV": 6.59, "barrier_range_over_the_middle_atoms_eV": 0.67, "barrier_definition": "The bulk's HSE06 conduction edge, lined up on the electrostatic potential at the slab's middle atoms, less the slab's r²SCAN+rVV10 Fermi level. The range is the span of those atoms' line-ups. That span is between single sites of a thin, relaxed slab, and isn't the mean's error. In 173 test designs the innermost atoms alone moved the mean by at most about 0.25 eV.", "bulk_HSE06_and_r2SCAN_edges_seconds_on_16_CPUs": 223, "crystals": ["Y₂SiO₅ is indexed in C2/c, with a = 14.403 Å, b = 6.693 Å, c = 10.373 Å, β = 122.2°, as DFT relaxed it. It started from the Crystallography Open Database's entry 1542007, which PET-MAD relaxed first."], "structure_relaxed_by_PET_MAD": {"cell_angstrom": [[-5.12, -6.069, 0.0], [10.761, -6.069, 0.0], [0.0, 0.0, 27.593]], "elements": ["Y", "Y", "O", "O", "O", "O", "O", "O", "Y", "Y", "O", "O", "O", "O", "Si", "Si", "Si", "Si", "O", "O", "O", "O", "Y", "Y", "O", "O", "O", "O", "O", "O", "Y", "Y", "Y", "Y", "O", "O", "O", "O", "O", "O", "Y", "Y", "O", "O", "O", "O", "Si", "Si", "Si", "Si", "O", "O", "O", "O", "Y", "Y", "O", "O", "O", "O", "O", "O", "Y", "Y", "Pd", "Pd", "Pd", "Pd", "Pd", "Pd", "Pd", "Pd", "Pd", "Pd", "Pd", "Pd", "Pd", "Pd", "Pd", "Pd", "Pd", "Pd", "Pd", "Pd", "Pd", "Pd", "Pd", "Pd", "Pd", "Pd", "Pd", "Pd", "Pd", "Pd", "Pd", "Pd", "Pd", "Pd", "Pd", "Pd", "Pd", "Pd", "Pd", "Pd", "Pd", "Pd", "Pd", "Pd", "Pd", "Pd", "Pd", "Pd", "Pd", "Pd", "Pd", "Pd", "Pd", "Pd", "Pd", "Pd", "Pd", "Pd", "Pd", "Pd"], "positions_angstrom": [[4.06, -7.128, 5.669], [1.24, -1.059, 5.669], [9.755, -6.316, 5.5], [1.814, -6.316, 5.5], [4.985, -9.04, 5.752], [2.164, -2.97, 5.752], [-3.149, -5.138, 6.25], [4.792, -5.138, 6.25], [0.795, -4.426, 6.514], [3.616, -10.495, 6.514], [7.777, -7.99, 6.462], [-0.164, -7.99, 6.462], [-0.293, -2.395, 6.711], [2.528, -8.464, 6.711], [9.219, -7.388, 6.63], [1.278, -7.388, 6.63], [-2.506, -5.522, 7.696], [5.435, -5.522, 7.696], [5.044, -7.14, 7.769], [-2.897, -7.14, 7.769], [-0.93, -5.231, 7.824], [7.011, -5.231, 7.824], [6.379, -9.077, 7.683], [3.559, -3.008, 7.683], [9.441, -6.542, 8.027], [1.5, -6.542, 8.027], [1.505, -3.737, 8.432], [4.325, -9.806, 8.432], [-3.4, -4.798, 8.832], [4.541, -4.798, 8.832], [0.383, -1.705, 9.018], [3.204, -7.774, 9.018], [0.504, -5.242, 9.649], [8.43, -5.248, 9.64], [7.055, -8.309, 9.673], [-0.927, -8.315, 9.665], [-0.615, -3.259, 10.382], [2.2, -9.309, 10.332], [10.2, -6.417, 10.565], [2.29, -6.393, 10.558], [-2.685, -3.963, 10.982], [5.248, -3.932, 10.977], [4.653, -7.885, 10.845], [1.79, -1.802, 10.87], [-1.371, -5.978, 10.867], [6.558, -5.951, 10.869], [6.233, -7.578, 10.86], [-1.747, -7.592, 10.856], [2.518, -5.699, 12.014], [5.276, -11.753, 12.002], [1.216, -4.694, 12.021], [3.959, -10.766, 11.976], [-4.088, -5.017, 12.28], [3.943, -5.106, 12.313], [0.254, -2.71, 12.36], [3.111, -8.749, 12.289], [7.03, -8.085, 12.198], [-0.96, -8.145, 12.18], [-1.3, -4.155, 13.033], [6.559, -3.972, 12.975], [9.894, -6.824, 13.1], [2.018, -6.893, 13.06], [-0.304, -6.167, 12.971], [7.536, -6.05, 12.997], [7.759, -12.627, 15.284], [6.077, -14.667, 15.357], [8.845, -15.066, 15.218], [11.674, -15.538, 14.938], [4.252, -16.566, 15.113], [7.105, -17.076, 15.324], [9.937, -17.488, 15.233], [12.715, -17.897, 15.575], [4.877, -12.331, 15.218], [5.404, -19.127, 15.518], [8.208, -19.505, 15.191], [11.034, -19.947, 15.216], [3.035, -14.248, 15.354], [9.377, -21.999, 15.253], [1.402, -16.313, 15.189], [6.325, -11.946, 17.536], [4.622, -13.974, 17.593], [7.502, -14.364, 17.593], [10.34, -14.785, 17.538], [2.919, -16.0, 17.522], [5.742, -16.39, 17.554], [8.606, -16.777, 17.572], [11.352, -17.192, 17.656], [14.326, -17.602, 17.616], [4.031, -18.389, 17.63], [6.933, -18.805, 17.64], [9.69, -19.248, 17.508], [12.538, -19.624, 17.638], [7.984, -21.277, 17.482], [10.864, -21.642, 17.535], [5.007, -11.142, 19.846], [3.3, -13.165, 19.846], [6.135, -13.569, 19.846], [8.97, -13.974, 19.846], [1.593, -15.188, 19.846], [4.428, -15.592, 19.846], [7.263, -15.997, 19.846], [10.098, -16.402, 19.846], [12.933, -16.806, 19.846], [2.722, -17.616, 19.846], [5.556, -18.02, 19.846], [8.391, -18.425, 19.846], [11.226, -18.829, 19.846], [6.685, -20.448, 19.846], [9.52, -20.852, 19.846], [7.649, -13.03, 22.093], [5.942, -15.053, 22.093], [8.777, -15.458, 22.093], [11.612, -15.862, 22.093], [4.235, -17.076, 22.093], [7.07, -17.481, 22.093], [9.905, -17.885, 22.093], [12.74, -18.29, 22.093], [4.814, -12.625, 22.093], [5.364, -19.504, 22.093], [8.199, -19.908, 22.093], [11.034, -20.313, 22.093], [3.107, -14.648, 22.093], [9.327, -22.336, 22.093], [1.4, -16.671, 22.093]]}, "structure_relaxed_by_DFT": {"cell_angstrom": [[-5.12, -6.069, 0.0], [10.761, -6.069, 0.0], [0.0, 0.0, 27.593]], "elements": ["Y", "Y", "O", "O", "O", "O", "O", "O", "Y", "Y", "O", "O", "O", "O", "Si", "Si", "Si", "Si", "O", "O", "O", "O", "Y", "Y", "O", "O", "O", "O", "O", "O", "Y", "Y", "Y", "Y", "O", "O", "O", "O", "O", "O", "Y", "Y", "O", "O", "O", "O", "Si", "Si", "Si", "Si", "O", "O", "O", "O", "Y", "Y", "O", "O", "O", "O", "O", "O", "Y", "Y", "Pd", "Pd", "Pd", "Pd", "Pd", "Pd", "Pd", "Pd", "Pd", "Pd", "Pd", "Pd", "Pd", "Pd", "Pd", "Pd", "Pd", "Pd", "Pd", "Pd", "Pd", "Pd", "Pd", "Pd", "Pd", "Pd", "Pd", "Pd", "Pd", "Pd", "Pd", "Pd", "Pd", "Pd", "Pd", "Pd", "Pd", "Pd", "Pd", "Pd", "Pd", "Pd", "Pd", "Pd", "Pd", "Pd", "Pd", "Pd", "Pd", "Pd", "Pd", "Pd", "Pd", "Pd", "Pd", "Pd", "Pd", "Pd", "Pd", "Pd"], "positions_angstrom": [[4.06, -7.128, 5.669], [1.24, -1.059, 5.669], [9.755, -6.316, 5.5], [1.814, -6.316, 5.5], [4.985, -9.04, 5.752], [2.164, -2.97, 5.752], [-3.149, -5.138, 6.25], [4.792, -5.138, 6.25], [0.795, -4.426, 6.514], [3.616, -10.495, 6.514], [7.777, -7.99, 6.462], [-0.164, -7.99, 6.462], [-0.293, -2.395, 6.711], [2.528, -8.464, 6.711], [9.219, -7.388, 6.63], [1.278, -7.388, 6.63], [-2.506, -5.522, 7.696], [5.435, -5.522, 7.696], [5.044, -7.14, 7.769], [-2.897, -7.14, 7.769], [-0.93, -5.231, 7.824], [7.011, -5.231, 7.824], [6.379, -9.077, 7.683], [3.559, -3.008, 7.683], [9.441, -6.542, 8.027], [1.5, -6.542, 8.027], [1.505, -3.737, 8.432], [4.325, -9.806, 8.432], [-3.4, -4.798, 8.832], [4.541, -4.798, 8.832], [0.383, -1.705, 9.018], [3.204, -7.774, 9.018], [0.501, -5.25, 9.634], [8.427, -5.254, 9.629], [7.048, -8.314, 9.678], [-0.927, -8.327, 9.674], [-0.624, -3.26, 10.365], [2.19, -9.314, 10.336], [10.201, -6.427, 10.567], [2.282, -6.402, 10.562], [-2.694, -3.966, 10.969], [5.244, -3.942, 10.972], [4.648, -7.888, 10.853], [1.795, -1.807, 10.873], [-1.376, -5.978, 10.864], [6.556, -5.957, 10.874], [6.23, -7.583, 10.864], [-1.741, -7.595, 10.861], [2.503, -5.699, 12.014], [5.275, -11.751, 11.997], [1.21, -4.683, 12.012], [3.961, -10.761, 11.964], [-4.088, -5.02, 12.29], [3.929, -5.106, 12.321], [0.235, -2.689, 12.304], [3.092, -8.748, 12.27], [7.03, -8.088, 12.203], [-0.949, -8.131, 12.191], [-1.305, -4.135, 13.007], [6.572, -3.999, 12.983], [9.892, -6.831, 13.086], [1.995, -6.892, 13.059], [-0.321, -6.136, 12.952], [7.553, -6.066, 12.98], [7.716, -12.661, 15.253], [6.046, -14.706, 15.315], [8.796, -15.1, 15.206], [11.632, -15.544, 14.938], [4.216, -16.597, 15.108], [7.072, -17.12, 15.327], [9.913, -17.521, 15.166], [12.686, -17.907, 15.534], [4.844, -12.352, 15.222], [5.373, -19.166, 15.469], [8.189, -19.538, 15.179], [11.015, -19.968, 15.202], [3.008, -14.265, 15.303], [9.356, -22.019, 15.239], [1.382, -16.333, 15.17], [6.326, -11.926, 17.505], [4.62, -13.96, 17.539], [7.495, -14.349, 17.547], [10.327, -14.771, 17.504], [2.914, -15.976, 17.496], [5.738, -16.374, 17.535], [8.611, -16.765, 17.523], [11.35, -17.17, 17.598], [14.323, -17.587, 17.567], [4.028, -18.369, 17.561], [6.931, -18.793, 17.587], [9.697, -19.222, 17.481], [12.538, -19.614, 17.59], [7.981, -21.248, 17.448], [10.868, -21.63, 17.501], [5.011, -11.144, 19.787], [3.305, -13.167, 19.787], [6.14, -13.571, 19.787], [8.975, -13.976, 19.787], [1.598, -15.19, 19.787], [4.433, -15.595, 19.787], [7.268, -15.999, 19.787], [10.103, -16.404, 19.787], [12.938, -16.808, 19.787], [2.726, -17.618, 19.787], [5.561, -18.022, 19.787], [8.396, -18.427, 19.787], [11.231, -18.832, 19.787], [6.689, -20.45, 19.787], [9.524, -20.855, 19.787], [7.654, -13.032, 22.034], [5.947, -15.055, 22.034], [8.782, -15.46, 22.034], [11.617, -15.864, 22.034], [4.24, -17.078, 22.034], [7.075, -17.483, 22.034], [9.91, -17.887, 22.034], [12.745, -18.292, 22.034], [4.819, -12.627, 22.034], [5.368, -19.506, 22.034], [8.203, -19.911, 22.034], [11.038, -20.315, 22.034], [3.112, -14.65, 22.034], [9.331, -22.338, 22.034], [1.405, -16.674, 22.034]]}, "run_times": ["search of a film's placings with PET-MAD (124 atoms): 94 s on 16 vCPUs (Intel Xeon).", "r²SCAN+rVV10 relaxation of a slab, 5 runs (60 to 124 atoms): 62 to 241 s each on 16 vCPUs (AMD EPYC).", "r²SCAN+rVV10 levels of a slab (124 atoms): 165 s on 16 vCPUs (Intel Xeon)."]}